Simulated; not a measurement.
{"formula": "BaAu2Se2", "space_group": "I4_1/amd", "property": "band gap under pressure", "method": {"name": "r²SCAN+rVV10, from cells of slightly less and more volume with the shape and atoms relaxed, at 0 K", "program": "dft", "known_error": "In our tests of r²SCAN on nine mostly stiff crystals without moments, the gap's dE/d ln V was on average 1.0 eV from the measured one and its dE/dP 7 meV per GPa, though a soft crystal's error per GPa can be many times that."}, "notes": ["The slopes leave out spin–orbit coupling, which can change them.", "The remaining notes are on the crystal's structure and ground state.", "The gap in r²SCAN+rVV10 is typically 20 to 30% too narrow, by our tests."], "caution": "Some of these results are doubtful; see the notes after them.", "structure": {"origin_choice": 2, "cell": {"a": 6.562, "c": 13.436}, "sites": [["Ba", "4a", 0, 0.75, 0.125], ["Au", "8d", 0, 0, 0.5], ["Se", "8e", 0, 0.25, 0.1169]], "relaxed_in": "r²SCAN+rVV10", "starting_structure": "a calculated one, made by putting other elements into a structure from the Materials Project or the Crystallography Open Database and relaxing it with the learned potential PET-OMat"}, "values": {"gap_slope_with_pressure_meV_per_GPa": -64.7, "gap_slope_with_log_volume_eV": 2.24, "least_direct_gap_slope_with_log_volume_eV": 2.24, "hydrostatic_bulk_modulus_GPa": 34.6}, "ground_state": {"method": "r²SCAN+rVV10", "program": "dft", "energy_above_hull_meV_per_atom": 22, "band_gap_eV": 1.62, "band_gap_with_spin_orbit_eV": 1.54, "magnetic_order": "none"}, "notes_on_the_results": {"notes": ["With 2% less and more volume (steps of 0.02 in ln V), and the shape and atoms relaxed, the pressure changes by +0.73 and −0.66 GPa, which is a bulk modulus of 34.6 GPa. Each 1% of volume changes a by 0.43% and c by 0.14%.", "The r²SCAN+rVV10 gap changes by −45 meV when squeezed and by +45 meV when stretched, so dE/d ln V is 2.24 eV and dE/dP is −64.7 meV per GPa.", "The gap stays direct, so the least direct gap has nearly the same slope.", "In this method a strain lowers the structure's energy, so it is mechanically unstable, and these results are for it with its symmetry kept."]}, "run_times": {"this_property": ["r²SCAN+rVV10 relaxation in a fixed cell, 5 runs (10 atoms, 147 k-points): from 8 s (1 step) to 14 s (3 steps) on 16 vCPUs (AMD EPYC), summing to 50 s.", "r²SCAN+rVV10 single point with band energies, 3 runs (10 atoms, 32 k-points, bands at 32 k-points): 18 to 23 s each on 4 vCPUs (AMD EPYC), summing to 62 s.", "Together these used 17 vCPU-minutes."]}}